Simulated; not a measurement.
{"step": "Al(CH3)3* → Al(CH3)2* + CH3*", "covered_by": "PF3*, 3 in the cell, or 3.0 a nm²", "face": "RhAl(110)", "about": "Part of a network of reactions for the thermal atomic layer deposition of RhAl on itself. The slab was cut from the crystal at rev-vdW-DF2's lattice (a = 2.990 Å), and is 6.4 Å thick, with its lowest 50% of atoms held and Al and Rh outermost. In rev-vdW-DF2 it had the lowest surface energy of 8 endings of 5 low-index faces that aren't polar, each in its smallest cell, at chemical potentials midway between those of the film's equilibria with its two neighbouring solids. In rev-vdW-DF2's tests of this slab with Cl, CO and an adatom, a finer k-mesh than the energies' moved an energy of adsorption by up to 0.04 eV (2.3%), a wider cell (where the site was the same) by 0.009 eV (0.5%), and more held layers by 0.06 eV (3.7%), where the percentages are of those energies' mean size.", "method": "Plane-wave PAW DFT in our DFT code. rev-vdW-DF2 made the structures and vibrations, from starts that learned potentials proposed, and r²SCAN+rVV10, optB88-vdW and RPBE are single points on those structures. optB88-vdW is close kin to rev-vdW-DF2, so their agreement shows little. RPBE has no dispersion, so it binds large fragments too weakly, to the slab and to each other. A star marks what is adsorbed. Energies are electronic, with no zero-point energy unless they say so. PET-MAD ran with D3 dispersion. The slab is Al32Rh32, with its lowest 32 atoms held, in a cell of 1.01 nm² by 25 Å, with a dipole correction. Its k-mesh is 2×2 shifted for structures and 3×3 for energies, which are extrapolated from a Gaussian smearing of 0.2 eV. Each energy had a search for lower electronic states. rev-vdW-DF2's also tested for a magnet, and the other methods have spin only where it found one. In a bond or a structure the slab's atoms are marked (s) and the layer's (l), and z is from the slab's highest atom under the layer alone. Atoms count as bonded within 1.22 times the sum of their covalent radii plus 0.1 Å, and hollows of different stacking aren't told apart. Wavenumbers are with the slab held still, so by the reduced mass the stretch of a bond to one of its atoms is too low, by up to about half where that atom is much the lighter. The layer is held still too, so the stretch of a heavy atom's bond to one of its light atoms can be several times too low. The layer's copies are spectators, and whatever the equation names is added to them. Every structure has that same count, which stay whole on the slab but are arranged anew, and its energy is taken against the layer alone, as its own search arranged it, which needn't be the lowest way. What is added can squeeze the spectators into the rest of a small cell, which can cost more than on a wide face at this coverage. Only a metal atom that is added, bare or in a complex, may bond to spectators, and not if one of its ligands is their like. Any other bond to one counts as another species, and so as another step. Whether such a layer would form, or last at a process's temperature, isn't tested here. Each reactant and product is at its lowest found, in a cell of its own with the whole layer. But Al(CH3)3* was sought by landing the free molecule, so a lower form may lie behind a barrier. A path may pass through such a form, and the values still count from the given one.", "the_layer_alone_in_rev-vdW-DF2": {"copies_by_their_bonds": {"P to 1 Rh": 3}}, "search": "The learned potential PET-MAD began 18 scans and 40 guesses with the bonds half made, tried tops in 64 further arrangements of the spectators, and refined the lowest. DFT tried 2 of its lowest paths, and a lower one may exist. Moves between sites, of the spectators too, are taken to be faster than the step.", "known_errors": ["Against 15 barriers of small molecules on Ru, Rh, Ir and NiAl, derived from measurements (three are those of functionals that match molecular beams, one of them RPBE), the mean absolute error was 0.41 eV (46% of the mean size) in rev-vdW-DF2, 0.50 (55%) in r²SCAN+rVV10, 0.35 (39%) in optB88-vdW and 0.16 (18%) in RPBE. On average rev-vdW-DF2 put the 7 from the gas 0.56 eV (77%) too low, the 5 splittings on the surface 0.29 eV (31%) too low and the 3 recombinations 0.28 eV (22%) too high. In rev-vdW-DF2, 29 differences between them of over 0.2 eV (0.87 on average) were 58% off, and 86% had the right sign. So rev-vdW-DF2 missed our pass mark (0.2 eV and 25%, with differences under 50% off and 85% right in sign). RPBE met it. Trends between faces are barely tested. No measured case had a halogen, a precursor or a large ligand, or was on Mo or a silicide.", "In all 26 whole reactions that were checked against tabulated enthalpies (of metal halides, carbonyls and RuO₄), all four methods put the way from the gaseous precursor to the film too far uphill, by a mean 1.6 to 1.9 eV a molecule (47% to 57% of the mean size). Their spread doesn't show this error, and how it's shared among the steps is unknown.", "That check is of clean faces. Among spectators only two values were checked, water's binding among O on Ru and CO's barrier to burning among O on Rh (with 0.44 of a layer, against the measured 0.5), and the mean absolute error was 0.18 eV (20% of the mean size) in rev-vdW-DF2, 0.33 (37%) in r²SCAN+rVV10, 0.18 (21%) in optB88-vdW and 0.27 (30%) in RPBE. These are too few for a pass.", "A lower arrangement may exist. A fragment that is no step's reactant has seldom had such a start.", "Of 161 random states and tops on covered faces, a search twice as long from another seed found one lower by over 0.1 eV for 29 (18%), by 1.12 eV at most, and only a higher one for 25. It found one for 1 of the 2 that had none.", "In 14 random cases with no spin in the narrower cells, VASP's r²SCAN+rVV10 gave the saddles' heights over their two ends within 0.008 eV of this program's on average (1.0% of their mean size), and 0.04 eV at worst."], "outcome": "The top is a saddle that was converged on DFT's forces, with a negative curvature along its mode. DFT relaxations from its two sides gave the structures before and after it. Those could stop at 0.05 eV/Å, so either may be a shelf and no true minimum. The Al–C distance is already 2.72 Å in the minimum before this saddle, as such a bond is stretched in the reactant too. DFT also followed that first stretch, and its top lies 0.06 eV lower in rev-vdW-DF2, though that is no converged saddle.", "top_above_the_reactants_eV": {"covered": {"rev-vdW-DF2": 0.06, "r²SCAN+rVV10": 0.05, "optB88-vdW": 0.07, "RPBE": 0.07, "range": "0.02 eV, of values near zero (0.02 eV without RPBE)"}, "clean": {"rev-vdW-DF2": 0.0, "r²SCAN+rVV10": -0.03, "optB88-vdW": 0.03, "RPBE": 0.02}}, "top_above_the_free_molecule_eV": {"covered": {"rev-vdW-DF2": -1.18, "r²SCAN+rVV10": -1.52, "optB88-vdW": -1.19, "RPBE": 0.48, "range": "2.00 eV, 183% of their mean size (0.34 eV without RPBE)", "signs": "differ, but only by RPBE's"}, "clean": {"rev-vdW-DF2": -1.47, "r²SCAN+rVV10": -1.7, "optB88-vdW": -1.39, "RPBE": -0.4}}, "top_above_the_products_eV": {"covered": {"rev-vdW-DF2": 0.48, "r²SCAN+rVV10": 0.46, "optB88-vdW": 0.39, "RPBE": 0.76, "range": "0.37 eV, 71% of their mean size (0.09 eV without RPBE)"}, "clean": {"rev-vdW-DF2": 0.13, "r²SCAN+rVV10": 0.27, "optB88-vdW": 0.05, "RPBE": 0.07}}, "reaction_energy_eV": {"covered": {"rev-vdW-DF2": -0.42, "r²SCAN+rVV10": -0.41, "optB88-vdW": -0.32, "RPBE": -0.69, "range": "0.37 eV, 80% of their mean size (0.10 eV without RPBE)", "signs": "agree"}, "clean": {"rev-vdW-DF2": -0.13, "r²SCAN+rVV10": -0.29, "optB88-vdW": -0.01, "RPBE": -0.05}}, "rise_of_the_top_from_the_clean_face_eV": {"rev-vdW-DF2": 0.29, "r²SCAN+rVV10": 0.18, "optB88-vdW": 0.2, "RPBE": 0.88, "range": "0.70 eV, 181% of their mean size (0.11 eV without RPBE)", "signs": "agree"}, "entrance": {"about": "A rough estimate of what it costs to get through the layer. PET-MAD pressed the molecule through the layer onto the slab and lifted it off in several ways, and DFT relaxed only the highest point of the lowest one or two, with the height of its centre held and springs that keep its bonds from stretching far, which can raise it. A point whose layer then moved by over 0.8 Å is passed over, so the easiest way in may be lower. It lay 3.8 Å from the slab. That is no saddle, it includes any rearranging of the layer, and the factor has no entropy. The layer moved by up to 0.8 Å in that relaxation, so a point further in may lie higher.", "above_the_free_molecule_eV": {"r²SCAN+rVV10": 0.07, "optB88-vdW": -0.02, "RPBE": 0.53, "signs": "too near zero to tell"}, "°C": [200, 300, 400], "log10_Boltzmann_factor": {"rev-vdW-DF2": [-1.1, -0.9, -0.8], "r²SCAN+rVV10": [-0.7, -0.6, -0.5], "optB88-vdW": [0.0, 0.0, 0.0], "RPBE": [-5.7, -4.7, -4.0], "range": [5.7, 4.7, 4.0], "range_without_RPBE": [1.1, 0.9, 0.8]}}, "rates": {"about": "By transition-state theory, at kT/h over the highest in free energy of the top and the two sides, with no tunnelling, diffusion or count of equivalent paths. Where two fragments meet, a constant is per site, and is to be multiplied by both coverages. The adsorbate's atoms vibrate harmonically on a rigid slab, with imaginary modes and those under 50 cm⁻¹ raised to that, which understates the entropy of what is loosely bound. They leave out the layer's own vibrations and the entropy of its arrangements.", "°C": [200, 300, 400], "forward": {"rev-vdW-DF2_zero_point_change_to_the_top_eV": -0.04, "rev-vdW-DF2_prefactor_over_the_top_at_300_°C_per_s": "4.2e+12", "log10_rate_constant_per_s": {"rev-vdW-DF2": [12.3, 12.4, 12.5], "r²SCAN+rVV10": [12.5, 12.6, 12.6], "optB88-vdW": [12.2, 12.3, 12.4], "RPBE": [12.3, 12.4, 12.4], "range": [0.3, 0.3, 0.2], "range_without_RPBE": [0.3, 0.3, 0.2]}}, "backward": {"rev-vdW-DF2_zero_point_change_to_the_top_eV": 0.0, "rev-vdW-DF2_prefactor_over_the_top_at_300_°C_per_s": "7.4e+11", "log10_rate_constant_per_s": {"rev-vdW-DF2": [6.8, 7.6, 8.3], "r²SCAN+rVV10": [7.0, 7.8, 8.4], "optB88-vdW": [7.7, 8.4, 8.9], "RPBE": [3.8, 5.2, 6.2], "range": [3.9, 3.2, 2.7], "range_without_RPBE": [0.9, 0.8, 0.6]}}, "from_the_gas": {"about": "Of an ideal gas that is trapped at every collision, and then either leaves or takes this step, on 15 sites a nm². It assumes a free way to where the path begins, which may be a ready hole in the layer, so the real chance may be orders of magnitude lower, as by the entrance's factor.", "collisions_per_site_and_s_at_10_Pa": [9500.0, 8600.0, 8000.0], "log10_chance_per_collision_if_the_way_in_is_free": {"rev-vdW-DF2": [0.0, 0.0, 0.0], "r²SCAN+rVV10": [0.0, 0.0, 0.0], "optB88-vdW": [0.0, 0.0, 0.0], "RPBE": [-11.9, -10.8, -10.1], "range": [11.9, 10.8, 10.1], "range_without_RPBE": [0.0, 0.0, 0.0]}}}, "in_rev-vdW-DF2": {"apart": {"Al(CH3)3*": "Al to 2 Al and 2 Rh; C to 1 Rh", "Al(CH3)2*": "Al to 2 Al and 2 Rh; C to 1 Rh", "CH3*": "C to 1 Al and 1 Rh"}, "along_the_path": {"before": {"eV_against_the_top_on_the_structures_mesh": -0.06, "parting_Al1–C10_Å": 2.72, "bonded": "Al to 2 Al and 2 Rh; C to 1 Rh"}, "top": {"eV_against_the_top_on_the_structures_mesh": 0.0, "parting_Al1–C10_Å": 3.31, "bonded": "Al to 2 Al and 2 Rh; C to 1 Rh"}, "after": {"eV_against_the_top_on_the_structures_mesh": -0.11, "parting_Al1–C10_Å": 4.31, "bonded": "Al to 1 Al and 1 Rh; C to 1 Al and 1 Rh"}}, "at_the_top": {"bonds_to_the_slab_Å": {"Al1–Rh(s)": [2.49, 3.08], "Al1–Al(s)": [3.07, 3.12], "C10–Rh(s)": [2.26]}, "own_bonds_Å": {"Al1–C2": 1.98, "Al1–C6": 1.97}, "bader_charge_e": 0.35, "bader_charges_e": {"Al1": 2.05, "C2": -0.71, "C6": -0.71, "C10": -0.34}, "work_function_eV": {"the_layer_alone": 5.28, "with_it": 5.07}, "wavenumbers_cm-1": "82i 68 92 120 139 150 157 170 207 231 241 245 344 542 552 578 581 625 650 672 713 1167 1172 1177 1360 1386 1392 1397 1404 1418 2817 2925 2928 2957 2989 2992 3036 3038 3042", "to_the_nearest_spectators_Å": ["H11–F(l) 2.18", "H7–F(l) 2.38", "Al1–F(l) 3.21"], "structure_Å": "Al1 0.00 0.00 2.13; C2 -1.27 1.05 3.23; H3 -2.17 1.45 2.74; H4 -1.63 0.34 4.00; H5 -0.76 1.87 3.76; C6 1.27 -0.91 3.34; H7 1.93 -1.67 2.90; H8 0.64 -1.42 4.08; H9 1.90 -0.19 3.90; C10 1.60 2.89 1.85; H11 0.75 3.41 2.30; H12 1.82 2.01 2.47; H13 2.48 3.55 1.98; Al(s) 2.07 -0.79 -0.06; Al(s) -1.37 1.65 -0.06; Rh(s) 1.29 1.72 -0.07; Rh(s) -0.48 -0.73 -0.20; F(l) -1.03 4.41 3.07; F(l) 4.30 -1.62 3.13; F(l) -1.83 -2.44 3.15"}}, "notes": ["On the clean face, the Al–C distance is already 2.81 Å in the minimum before the saddle, which is past what counts as a bond.", "In RPBE the reactant lies above the free molecule at this structure, so barriers and rates from that state mean little there."], "doubts": ["Some of these results are doubtful; see the notes after them."], "notes_on_the_results": {"doubts": ["Al(CH3)3* is 0.18 eV higher in rev-vdW-DF2 in the lowest pose found with no bond past the usual limit.", "In rev-vdW-DF2 1 of 6 starts of Al(CH3)3* didn't stay as they were. The lowest of those became Al(CH3)2* + CH3*, 0.04 eV above the given state, which may be short-lived."]}, "run_times": ["a search for a fragment's layers with the learned potential PET-MAD (96 atoms): 1,509 s on 16 vCPUs (AMD EPYC).", "anneals by molecular dynamics, and relaxations with a learned potential, and not DFT (76 atoms): 101 s on one shared H100.", "relaxations with a learned potential, and not DFT (76 atoms): 2 s on one shared H100.", "rev-vdW-DF2 relaxation of a slab in our DFT code, 5 runs (76 atoms): 58 to 127 s each on 16 vCPUs (AMD EPYC, Intel Xeon).", "rev-vdW-DF2 single point on a slab in our DFT code, with a search for lower electronic states, 4 runs (76 to 89 atoms): 16 to 454 s each on 16 vCPUs (AMD EPYC, Intel Xeon).", "a search for a fragment's poses with the learned potential PET-MAD (77 atoms): 638 s on 16 vCPUs (Intel Xeon).", "a search for a step's saddles with the learned potential PET-MAD, 2 runs (77 to 89 atoms): 667 to 765 s each on 16 vCPUs (AMD EPYC).", "a search for a fragment's poses among spectators with the learned potential PET-MAD (89 atoms): 737 s on 16 vCPUs (AMD EPYC).", "rev-vdW-DF2 search for a saddle and its ends in our DFT code, with the learned potential PET-MAD choosing the steps, 2 runs (89 atoms): 192 to 795 s each on 16 vCPUs (AMD EPYC, Intel Xeon).", "r²SCAN+rVV10 single point on a slab in our DFT code, with a search for lower electronic states, 2 runs (76 to 89 atoms): 138 to 276 s each on 16 vCPUs (AMD EPYC, Intel Xeon).", "optB88-vdW single point on a slab in our DFT code, with a search for lower electronic states, 2 runs (76 to 89 atoms): 33 to 40 s each on 16 vCPUs (AMD EPYC).", "RPBE single point on a slab in our DFT code, with a search for lower electronic states, 2 runs (76 to 89 atoms): 22 to 31 s each on 16 vCPUs (AMD EPYC).", "rev-vdW-DF2 force constants of an adsorbate by finite differences in our DFT code, 3 runs (89 atoms): 246 to 920 s each on 16 vCPUs (AMD EPYC, Intel Xeon)."]}